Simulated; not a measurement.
{"formula": "LiPd(IO3)4", "space_group": "P-1", "property": "relaxed structure and formation energy", "method": {"name": "r²SCAN+rVV10", "program": "our DFT code", "known_error": "On layered crystals in our tests, it missed measured formation enthalpies by 0.08 eV per atom and volumes by 1.9% on average. Its competing phases and elements may have used any of our builds. Put on one zero, their energies agreed within 0.13 meV per atom in nine of ten, but about one magnetic run in fifty ended in another state."}, "notes": ["A learned potential took the relaxation's first steps, and DFT finished it. No distortion of lower symmetry was looked for, except any that an order of spins or orbitals brings, so the crystal may be unstable against one.", "The values with spin–orbit coupling rest on a further run, with no atom moved and the spins started along c. All the others leave it out. In our tests on six compounds, our DFT code and VASP differed by 0.01 eV per atom on average in the coupling's effect on the formation energy.", "The hull is built from a list of measured and predicted phases of these elements, in the same method. Most of those were relaxed by a learned potential and then loosely by DFT, which in a few left the potential's cell as it was.", "In our tests the cohesive energies of 22 transition metals missed by 0.4 eV per atom on average, and a compound carries its elements' errors in proportion.", "A label such as I1 counts that element's sites, in the structure's order.", "The formation energy is relative to bcc Li, fcc Pd (ferromagnetic in r²SCAN+rVV10, unlike the real metal; the moments lower that metal by about 10 meV per Pd atom), solid I₂ and O₂ molecules.", "Our list of phases has no other structure of this formula, so none was compared.", "Its gap is called direct or indirect in the zone of the magnetic cell, which is twice as large as the crystal's primitive cell and folds its bands.", "Without a U, the gap in r²SCAN+rVV10 of a compound with moments on an open d shell can be several times too narrow.", "r²SCAN+rVV10 can choose the wrong magnetic order, or give one to a crystal that really has none."], "caution": "Some of these results are doubtful; see the notes after them.", "structure": {"cell": {"a": 4.873, "b": 6.223, "c": 8.301, "alpha": 89.89, "beta": 89.63, "gamma": 90.73}, "sites": [["Li", "1a", 0, 0, 0], ["Pd", "1c", 0, 0.5, 0], ["I", "2i", 0.0207, 0.7513, 0.6562], ["I", "2i", 0.477, 0.7571, 0.2628], ["O", "2i", 0.1477, 0.7483, 0.8693], ["O", "2i", 0.2412, -0.0215, 0.5979], ["O", "2i", 0.2461, 0.5426, 0.5849], ["O", "2i", 0.2682, 0.2447, 0.8969], ["O", "2i", 0.2599, 0.5244, 0.1877], ["O", "2i", 0.263, 0.969, 0.1885]], "relaxed_in": "r²SCAN+rVV10", "before_relaxation": {"source": "a guess, made by putting other elements into another crystal's structure, and relaxing or resizing it with learned potentials", "space_group": "P-1", "cell": {"a": 4.866, "b": 6.391, "c": 8.555, "alpha": 84.57, "beta": 89.71, "gamma": 89.59}, "sites": [["Li", "1a", 0, 0, 0], ["Pd", "1c", 0, 0.5, 0], ["I", "2i", 0.0059, 0.7964, 0.6615], ["I", "2i", 0.4935, 0.7184, 0.2538], ["O", "2i", 0.1442, 0.7561, 0.8701], ["O", "2i", 0.1941, 0.0456, 0.6153], ["O", "2i", 0.2438, 0.6188, 0.5755], ["O", "2i", 0.2462, 0.2757, 0.9068], ["O", "2i", 0.2633, 0.5094, 0.1832], ["O", "2i", 0.2996, 0.9473, 0.1766]]}}, "values": {"formation_energy_eV_per_atom": -0.542, "energy_above_hull_meV_per_atom": 2, "cohesive_energy_eV_per_atom": 3.1, "band_gap_eV": 1.09, "gap_is_direct": false, "least_direct_gap_eV": 1.11, "density_g_per_cm3": 5.36, "volume_Å3_per_atom": 13.99, "magnetic_order": "antiferromagnetic", "kind_of_order_is_decided_in_this_method": true, "net_moment_μB_per_formula_unit": 0.0, "formation_energy_with_spin_orbit_eV_per_atom": -0.529, "band_gap_with_spin_orbit_eV": 1.08, "dimensions_of_bonding": 2, "is_polar": false, "nearest_neighbours_Å": {"I–O": 1.8, "Pd–O": 2.01, "Li–O": 2.04}, "neighbours": {"Li": "6 O (4 at 2.04 and 2 at 2.17 Å) [LiO₆ octahedron, angles 83 to 97°]", "Pd": "6 O (2 at 2.01, 2 at 2.02 and 2 at 2.24 Å)", "I1": "3 O (1 at 1.81, 1 at 1.83 and 1 at 1.88 Å) [IO₃ trigonal pyramid]", "I2": "4 O (3 at 1.80 to 1.89 and 1 at 2.43 Å) [IO₃ trigonal pyramid]", "O1 and O4": "1 I at 1.81 to 1.88 Å, 1 Pd at 2.01 to 2.24 Å and 1 Li at 2.04 to 2.17 Å", "O2": "2 I at 1.83 and 2.43 Å (136° apart)", "O3": "1 I at 1.81 Å", "O5": "1 I at 1.89 Å and 1 Pd at 2.02 Å (I–O–Pd 131°)", "O6": "1 I at 1.80 Å and 1 Li at 2.04 Å"}, "shortest_distances_of_other_pairs_Å": {"Li–Pd": 3.11}, "lowest_mixture_of_other_formulas": [{"formula": "Li2Pd(IO3)6", "space_group": "P3", "share_of_atoms": 0.75, "formation_energy_eV_per_atom": -0.605, "structure_is_by_analogy": true}, {"formula": "I2O5", "space_group": "P2_1/c", "share_of_atoms": 0.194, "formation_energy_eV_per_atom": -0.289, "structure_is_from": "the Materials Project"}, {"formula": "PdO", "space_group": "P4_2/mmc", "share_of_atoms": 0.056, "formation_energy_eV_per_atom": -0.611, "structure_is_from": "the Materials Project"}], "energy_above_that_mixture_meV_per_atom": 2}, "notes_on_the_results": {"notes": ["The crystal's relaxation moved far from the starting structure.", "Through its 6 O, Li shares edges with 2 Pd, and corners with 6 I. Through its 6 O, Pd shares edges with 2 Li, and corners with 6 I. Through its 3 O, I1 shares corners with 1 Li, 1 Pd and 1 I (I–O–I 136°). Through its 4 O, I2 shares corners with 2 Li, 2 Pd and 1 I (I–O–I 136°).", "The strongest bonds, judged by their lengths, form layers, and the shortest contact between those is O–O at 2.83 Å."]}, "run_times": {"relaxation_and_ground_state": ["The learned potential PET-MAD, first guess at the structure, which DFT may not use (18 atoms): 13 s on 4 vCPUs (AMD EPYC).", "Our DFT code, r²SCAN+rVV10 single point, 20 runs: from 4 s (18 atoms, 48 k-points, light settings) to 75 s (18 atoms, 192 k-points, spin-polarised) on 16 vCPUs, summing to 5.0 min.", "Our DFT code, r²SCAN+rVV10 relaxation, 7 runs (spin-polarised): from 9 s (18 atoms, 72 k-points, 2 steps) to 2.6 min (18 atoms, 144 k-points, 17 steps) on 16 vCPUs, summing to 5.8 min.", "Our DFT code, r²SCAN+rVV10 single point with band energies, 3 runs (36 atoms, spin-polarised): from 14 s (12 k-points, bands at 12 k-points) to 2.0 min (84 k-points, bands at 37 k-points) on 16 vCPUs, summing to 3.7 min.", "Our DFT code, r²SCAN+rVV10+SOC single point with band energies (36 atoms, 12 k-points, bands at 12 k-points): 58 s on 16 vCPUs (Intel Xeon).", "Together these used 4.1 vCPU-hours."]}}